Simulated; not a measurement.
{"formula": "TiVO4", "space_group": "Pmn2_1", "property": "relaxed structure and formation energy", "method": {"name": "r²SCAN+U (U = 1.4 eV on Ti and 1 eV on V)", "program": "dft", "known_error": "On oxides and halides with a U in our tests, it missed measured formation enthalpies by 0.03 eV per atom and volumes by 1% on average. Its competing phases and elements may have used one too. Put on one zero, their energies agreed within 0.13 meV per atom in nine of ten, but about one magnetic run in fifty ended in another state."}, "notes": ["A learned potential took the relaxation's first steps, and DFT finished it. No distortion of lower symmetry was looked for, except any that an order of spins or orbitals brings, so the crystal may be unstable against one.", "The hull is built from a list of measured and predicted phases of these elements, in the same method. Most of those were relaxed by a learned potential and then loosely by DFT, which in a few left the potential's cell as it was.", "The energies of the metals with a U, and of O₂, F₂ and Cl₂, each have a shift that is fitted to measured formation enthalpies.", "A label such as O1 counts that element's sites, in the structure's order.", "The formation energy is relative to Ti's fitted energy, V's fitted energy and O₂'s fitted energy.", "In our tests on six oxides and oxyhalides of Ti or V with one d electron, the gap in r²SCAN with a U was 0.1 to 0.7 eV too narrow in three, but about 0.8 too wide in the three whose measured gaps are only 0.1 to 0.2 eV.", "r²SCAN+U can choose the wrong magnetic order, or give one to a crystal that really has none.", "A U can give moments to a compound with one d electron that really has none, as it does the metal SrVO₃, and VO₂, whose ions really pair."], "caution": "Some of these results are doubtful; see the notes after them.", "structure": {"cell": {"a": 3.829, "b": 3.695, "c": 9.579}, "sites": [["Ti", "2a", 0, 0.2391, 0], ["V", "2a", 0, 0.7019, 0.263], ["O", "2a", 0, 0.2452, 0.2231], ["O", "2a", 0, 0.2488, 0.8012], ["O", "2a", 0, 0.7435, 0.0525], ["O", "2a", 0, 0.7502, 0.4612]], "relaxed_in": "r²SCAN+U (U = 1.4 eV on Ti and 1 eV on V)", "before_relaxation": {"source": "a calculated one from the Alexandria database", "space_group": "Pmn2_1", "cell": {"a": 3.871, "b": 3.726, "c": 9.726}, "sites": [["Ti", "2a", 0, 0.2416, 0], ["V", "2a", 0, 0.7163, 0.262], ["O", "2a", 0, 0.2459, 0.2198], ["O", "2a", 0, 0.2462, 0.8017], ["O", "2a", 0, 0.7457, 0.0511], ["O", "2a", 0, 0.749, 0.4608]]}}, "values": {"formation_energy_eV_per_atom": -2.855, "energy_above_hull_meV_per_atom": 28, "band_gap_eV": 0.95, "gap_is_direct": false, "least_direct_gap_eV": 1.25, "density_g_per_cm3": 3.99, "volume_Å3_per_atom": 11.29, "magnetic_order": "ferromagnetic", "kind_of_order_is_decided_in_this_method": false, "net_moment_μB_per_formula_unit": 1.0, "dimensions_of_bonding": 3, "is_polar": true, "nearest_neighbours_Å": {"V–O": 1.73, "Ti–O": 1.9}, "neighbours": {"Ti": "6 O at 1.90 to 2.14 Å", "V": "6 O at 1.73 to 2.04 Å [VO₆ octahedron, uneven bonds, angles 75 to 108°]", "O1": "2 V at 1.73 and 2.04 Å and 1 Ti at 2.14 Å", "O2": "1 Ti at 1.90 Å and 2 V at 1.96 Å", "O3": "2 Ti at 1.90 and 1.93 Å and 1 V at 2.02 Å", "O4": "1 V at 1.91 Å and 2 Ti at 1.95 Å"}, "shortest_distances_of_other_pairs_Å": {"Ti–V": 2.98, "Ti–Ti": 3.69, "V–V": 3.69}, "lowest_mixture_of_other_formulas": [{"formula": "TiO2", "space_group": "I4_1/amd", "share_of_atoms": 0.5, "formation_energy_eV_per_atom": -3.301, "structure_is_from": "the Materials Project"}, {"formula": "VO2", "space_group": "P2_1/c", "share_of_atoms": 0.5, "formation_energy_eV_per_atom": -2.465, "structure_is_from": "our own calculations"}], "energy_above_that_mixture_meV_per_atom": 28}, "notes_on_the_results": {"notes": ["Through its 6 O, Ti shares edges with 4 V, and corners with 4 Ti (Ti–O–Ti 150 to 158°). Through its 6 O, V shares edges with 4 Ti, and corners with 4 V (V–O–V 156°).", "Another structure of this formula, one from Alexandria in space group C2/m, lies 23 meV per atom below the crystal. That structure has a formation energy of −2.878 eV per atom and 11.7 Å³ per atom, and is listed with 12 atoms in its primitive cell. On its own mesh of k-points, that structure's gap is 1.2 eV in r²SCAN+U (a full calculation may find another magnetic order, and a gap that differs by about 1 eV).", "The TiO₂ in the mixture lies 8 meV per atom below its usual form, which is in space group P4_2/mnm (COD 9001681).", "Another structure of this formula, one from the Materials Project in space group P2_1/c, lies 27 meV per atom above the crystal.", "The magnetic order is undecided, since the lowest states are too close to rank with confidence.", "The gap depends on the order: in r²SCAN+U and on the same k-points, another state, with opposed spins and no net moment, has a gap that is 0.06 eV wider.", "Occupations of the d shells' natural orbitals, out of 1 for each spin, with U = 1.4 eV on Ti and 1 eV on V: Ti, majority 0.29, 0.28, 0.19 × 2, 0.13 and minority 0.28 × 2, 0.18, 0.17, 0.13; V, majority 0.97, 0.34, 0.30, 0.27, 0.22 and minority 0.30, 0.28, 0.19, 0.18, 0.11.", "The electrons with a U may settle in several states, and this is the lowest that a search found in this cell.", "The band gap is indirect, from the zone-boundary point k = (0.5, 0.5, 0.5) to a point near k = (0.19, 0, 0). Both edges of the gap belong to the majority spin. The least direct gap within one spin lies at a point near k = (0.27, 0, 0). Here k is in the reciprocal axes of the conventional cell."]}, "run_times": {"relaxation_and_ground_state": ["The learned potential PET-OMat, first guess at the structure, which DFT may not use (12 atoms): 16 s on 4 vCPUs (AMD EPYC).", "r²SCAN+U single point, 12 runs: from 8 s (12 atoms, 40 k-points, spin-polarised, light settings) to 43 s (12 atoms, 288 k-points, spin-polarised) on 4 vCPUs (AMD EPYC), summing to 4.4 min.", "r²SCAN+U single point, 8 runs (spin-polarised): from 13 s (24 atoms, 64 k-points, light settings) to 61 s (48 atoms, 72 k-points) on 16 vCPUs (AMD EPYC), summing to 3.5 min.", "r²SCAN+U search for the lowest filling of the orbitals, 2 runs (12 atoms, 18 k-points, spin-polarised, light settings): 8 to 18 s each on 4 vCPUs (AMD EPYC).", "r²SCAN+U relaxation, 2 runs (spin-polarised, 8 steps): 23 s (24 atoms, 36 k-points) and 24 s (12 atoms, 128 k-points) on 16 vCPUs (AMD EPYC).", "r²SCAN+U single point with band energies, 3 runs (12 atoms, 288 k-points, spin-polarised): from 13 s (bands at 38 k-points) to 26 s (bands at 159 k-points) on 16 vCPUs (AMD EPYC), summing to 56 s.", "Together these used 1.7 vCPU-hours."]}}